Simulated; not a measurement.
{"formula": "NiPd3Au4", "space_group": "I4/mmm", "property": "Bader charges", "method": {"name": "r²SCAN, with Bader's analysis of the density", "program": "our DFT code", "known_error": "In our tests on over 100 crystals, our DFT code's and VASP's mean charges of an element differed by 0.01 e in the median, and by about 0.3 e at most, in perchlorates, where our DFT code's match a calculation with all the electrons."}, "notes": ["Sites are numbered by element in the order of the structure's list, and are given only where an element's atoms differ by 0.05 e or more.", "A Bader charge is not an oxidation state: in a salt it's usually smaller, and in an alloy it also counts how the atoms share the space.", "Our own script averages the atoms' charges, and gives any maximum of the density on a bond between two like atoms of a non-metal or metalloid to those atoms.", "The values leave out spin–orbit coupling.", "The remaining notes are on the crystal's structure and ground state.", "r²SCAN can give a metal moments that are too large, or that the real one lacks, and can choose the wrong order."], "caution": "Some of these results are doubtful; see the notes after them.", "structure": {"cell": {"a": 4.013, "c": 15.659}, "sites": [["Ni", "2a", 0, 0, 0], ["Pd", "2b", 0, 0, 0.5], ["Pd", "4e", 0, 0, 0.2505], ["Au", "8g", 0, 0.5, 0.122]], "relaxed_in": "r²SCAN", "starting_structure": "a calculated one from the Alexandria database"}, "values": {"mean_charges_e": null}, "ground_state": {"method": "r²SCAN", "program": "our DFT code", "energy_above_hull_meV_per_atom": 56, "magnetic_order": "antiferromagnetic", "kind_of_order_is_decided_in_this_method": false}, "notes_on_the_results": {"notes": ["A run for this analysis departs from the ground state's: a moment differs by 0.17 μB. So one of the two isn't converged, or they are in different states. For that reason its figures, which follow, don't count as the crystal's values.", "Bader charges, in e, as each element's mean: Ni +0.44, Pd +0.04 and Au −0.14.", "Where an element's atoms differ, their charges by site are: Pd1 +0.01 and Pd2 +0.06.", "The atoms' regions have mean volumes, in Å³, of: Ni 11.3, Pd 15.1 and Au 17.4.", "The remaining notes are on the crystal's structure and ground state.", "The magnetic order is undecided, since the lowest states are too close to rank with confidence."]}, "run_times": {"this_property": ["Our DFT code, r²SCAN single point with Bader charges (16 atoms, 405 k-points, spin-polarised): 1.8 min on 16 vCPUs (AMD EPYC)."]}}